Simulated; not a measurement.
{"formula": "LaFe2PaO8", "space_group": "I-4m2", "property": "magnetic ordering temperature, exchange couplings and magnons", "method": {"name": "r²SCAN+U (U = 2.5 eV on Fe) fit to collinear orders' energies, with a classical Monte Carlo", "program": "The DFT code and UppASD 6.0.2", "known_error": "On oxides and fluorides with a U it was mostly too low, and came within a quarter of the measured ordering temperature for 7 of 9 in our first test but only 1 of 11 in a second, where it gave 0.1 to 2 times the measured one, and it was far too high for a ferromagnetic iodide."}, "notes": ["These values belong to the calculated collinear order, which may well not be the real one, and another order would have others.", "The couplings are from the energies of collinear orders, with the relaxed crystal held. 14 runs were made, in cells of up to 24 atoms. The k-meshes have 48 to 125 points.", "The model leaves out anisotropy, which can hold a collinear order against a small gain.", "The Curie–Weiss temperature is much rougher than an ordering temperature, and can have the wrong sign where couplings compete.", "A coupling's neighbours are the number of such pairs that an atom of its first site has, on average.", "With a U the couplings and magnons may still be too strong. Classical spins order too low, which can hide that in the temperature.", "An element's sites are numbered as they come in the structure.", "The values leave out spin–orbit coupling.", "The remaining notes are on the crystal's structure and ground state.", "Few compounds of Pa have been made, so a missing competing phase is likelier than usual.", "In our tests on oxides, the gap in r²SCAN with a U missed measured ones by 0.5 eV on average, and was about as often too wide as too narrow.", "With spin–orbit coupling a gap in r²SCAN+U is usually too narrow, so it needn't be nearer the real one than the gap without.", "r²SCAN+U can choose the wrong magnetic order, or give one to a crystal that really has none."], "caution": "Some of these results are doubtful; see the notes after them.", "values": {"neel_temperature_K": null, "mean_field_temperature_K": null, "curie_weiss_temperature_K": 1.9, "model_keeps_the_order": false, "magnon_bandwidth_meV": null, "mean_spins_with_what_they_induce_μB": {"Fe1": 5.0, "Fe2": 3.0}, "chief_couplings": [{"pair": "Fe1–Fe2", "distance_Å": 3.95, "neighbours": 4, "spins": "75% opposed", "J_meV": -0.4}, {"pair": "Fe1–Fe2", "distance_Å": 6.13, "neighbours": 4, "spins": "25% opposed", "J_meV": 2.8}, {"pair": "Fe1–Fe1", "distance_Å": 6.06, "neighbours": 8, "spins": "half opposed", "J_meV": -0.43}, {"pair": "Fe1–Fe1", "distance_Å": 6.64, "neighbours": 2, "spins": "opposed", "J_meV": 0.11}, {"pair": "Fe1–Fe1", "distance_Å": 7.16, "neighbours": 4, "spins": "half opposed", "J_meV": 0.05}, {"pair": "Fe2–Fe2", "distance_Å": 6.06, "neighbours": 8, "spins": "half opposed", "J_meV": 0.05}, {"pair": "Fe2–Fe2", "distance_Å": 6.64, "neighbours": 2, "spins": "opposed", "J_meV": -11.1}]}, "structure": {"cell": {"a": 7.164, "c": 6.637}, "sites": [["La", "2a", 0, 0, 0], ["Fe", "2b", 0, 0, 0.5], ["Fe", "2c", 0, 0.5, 0.25], ["Pa", "2d", 0, 0.5, 0.75], ["O", "8i", 0.2004, 0, 0.3143], ["O", "8i", 0.331, 0, 0.9304]], "relaxed_in": "r²SCAN+U (U = 2.5 eV on Fe)", "starting_structure": "a calculated one from the Alexandria database"}, "ground_state": {"method": "r²SCAN+U", "program": "dft", "energy_above_hull_meV_per_atom": 193, "magnetic_order": "antiferromagnetic"}, "notes_on_the_results": {"notes": ["They are fitted to E = −Σ J e·e over pairs of unit vectors, so a positive J favours parallel spins. There are 7 couplings, out to 7.2 Å, which take in those of longer bonds. The fit has no separate term for one bond within that reach, at 7.16 Å, so its coupling is either missing or taken in by others. The fit misses the energies by 0.03 meV per spin, where those energies span 20 meV per spin.", "All of one atom's couplings add up to: Fe1 +6.16, Fe2 +28.6 meV. In such a sum each counts as positive where it favours this order. In the model, parallel spins lie 10 meV per spin above this order, with the structure held.", "Cooled in UppASD, the model ends in a spiral or canted state, 2.0 meV per spin below this order. That gain is 18.9% of the cooled state's energy. In that state the Fe1–Fe2 pairs at 6.13 Å that are opposed in this order have a mean cosine of +0.90, and the Fe2–Fe2 pairs at 6.64 Å that are opposed in this order have a mean cosine of −0.90.", "In a classical Monte Carlo (UppASD) the cooled state orders at 46 K, against 99 K in mean field. Since that state isn't the collinear order that was calculated, neither of its temperatures is given as a value.", "With the same couplings, quantum spins that all had one S would have mean-field and Curie–Weiss temperatures (S + 1)/S times as large as these classical ones. But the model's moments differ in size, and if the real spins do too, no such factor holds."]}, "run_times": {"this_property": ["r²SCAN+U single point, 6 runs (24 atoms, spin-polarised): from 64 s (63 k-points) to 1.8 min (48 k-points) on 16 vCPUs (Intel Xeon), summing to 7.8 min.", "r²SCAN+U single point, 8 runs (spin-polarised): from 2.0 min (12 atoms, 5×5×5 k-mesh) to 5.1 min (24 atoms, 48 k-points) on 4 vCPUs (Intel Xeon), summing to 28 min.", "UppASD, classical Heisenberg Monte Carlo temperature scan with the model's ground state (4 spins and 40 couplings per cell, supercells of some thousands of spins): 16 s on 16 vCPUs (Intel Xeon).", "Together these used 4.1 vCPU-hours."]}}